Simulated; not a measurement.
{"step": "Ru(C6H6)(tmm)* → Ru(C6H6)* + tmm*", "covered_by": "NH*, 12 in the cell, or 7.5 a nm²", "abbreviations": {"tmm": "trimethylenemethane, C4H6", "C6H6": "benzene, C6H6"}, "face": "Ru(0001)", "about": "Part of a network of reactions for the thermal atomic layer deposition of Ru on itself. The slab was cut from the crystal at rev-vdW-DF2's lattice (a = 2.711, c = 4.276 Å), and is 6.4 Å thick, with its lowest 50% of atoms held. In rev-vdW-DF2's tests of this slab with Cl, CO and an adatom, a finer k-mesh than the energies' moved an energy of adsorption by up to 0.01 eV (0.5%), a wider cell (where the site was the same) by 0.01 eV (0.6%), and more held layers by 0.07 eV (3.3%), where the percentages are of those energies' mean size.", "method": "Plane-wave PAW DFT in our DFT code. rev-vdW-DF2 made the structures and vibrations, from starts that learned potentials proposed, and r²SCAN+rVV10, optB88-vdW and RPBE are single points on those structures. optB88-vdW is close kin to rev-vdW-DF2, so their agreement shows little. RPBE has no dispersion, so it binds large fragments too weakly, to the slab and to each other. A star marks what is adsorbed. Energies are electronic, with no zero-point energy unless they say so. PET-MAD ran with D3 dispersion. The slab is Ru100, with its lowest 50 atoms held, in a cell of 1.59 nm² by 25 Å, with a dipole correction. Its k-mesh is 2×2 shifted for structures and 3×3 shifted for energies, which are extrapolated from a Gaussian smearing of 0.2 eV. Each energy had a search for lower electronic states. rev-vdW-DF2's also tested for a magnet, and the other methods have spin only where it found one. In a bond or a structure the slab's atoms are marked (s) and the layer's (l), and z is from the slab's highest atom under the layer alone. Atoms count as bonded within 1.22 times the sum of their covalent radii plus 0.1 Å, and hollows of different stacking aren't told apart. Wavenumbers are with the slab held still, so by the reduced mass the stretch of a bond to one of its atoms is too low, by up to about half where that atom is much the lighter. The layer is held still too, so the stretch of a heavy atom's bond to one of its light atoms can be several times too low. The layer's copies are spectators, and whatever the equation names is added to them. Every structure has that same count, which stay whole on the slab but are arranged anew, and its energy is taken against the layer alone, as its own search arranged it, which needn't be the lowest way. What is added can squeeze the spectators into the rest of a small cell, which can cost more than on a wide face at this coverage. Only a metal atom that is added, bare or in a complex, may bond to spectators, and not if one of its ligands is their like. Any other bond to one counts as another species, and so as another step. Whether such a layer would form, or last at a process's temperature, isn't tested here. Each reactant and product is at its lowest found, in a cell of its own with the whole layer. But Ru(C6H6)(tmm)* was sought by landing the free molecule, so a lower form may lie behind a barrier. A path may pass through such a form, and the values still count from the given one.", "the_layer_alone_in_rev-vdW-DF2": {"copies_by_their_bonds": {"N to 3 Ru": 12}}, "search": "The learned potential PET-MAD began 64 scans, and refined the lowest. DFT tried 3 of its lowest paths, and a lower one may exist. Moves between sites, of the spectators too, are taken to be faster than the step.", "known_errors": ["Against 15 barriers of small molecules on Ru, Rh, Ir and NiAl, derived from measurements (three are those of functionals that match molecular beams, one of them RPBE), the mean absolute error was 0.41 eV (46% of the mean size) in rev-vdW-DF2, 0.50 (55%) in r²SCAN+rVV10, 0.35 (39%) in optB88-vdW and 0.16 (18%) in RPBE. On average rev-vdW-DF2 put the 7 from the gas 0.56 eV (77%) too low, the 5 splittings on the surface 0.29 eV (31%) too low and the 3 recombinations 0.28 eV (22%) too high. In rev-vdW-DF2, 29 differences between them of over 0.2 eV (0.87 on average) were 58% off, and 86% had the right sign. So rev-vdW-DF2 missed our pass mark (0.2 eV and 25%, with differences under 50% off and 85% right in sign). RPBE met it. Trends between faces are barely tested. No measured case had a halogen, a precursor or a large ligand, or was on Mo or a silicide.", "In all 26 whole reactions that were checked against tabulated enthalpies (of metal halides, carbonyls and RuO₄), all four methods put the way from the gaseous precursor to the film too far uphill, by a mean 1.6 to 1.9 eV a molecule (47% to 57% of the mean size). Their spread doesn't show this error, and how it's shared among the steps is unknown.", "That check is of clean faces. Among spectators only two values were checked, water's binding among O on Ru and CO's barrier to burning among O on Rh (with 0.44 of a layer, against the measured 0.5), and the mean absolute error was 0.18 eV (20% of the mean size) in rev-vdW-DF2, 0.33 (37%) in r²SCAN+rVV10, 0.18 (21%) in optB88-vdW and 0.27 (30%) in RPBE. These are too few for a pass.", "A lower arrangement may exist. A fragment that is no step's reactant has seldom had such a start.", "Of 161 random states and tops on covered faces, a search twice as long from another seed found one lower by over 0.1 eV for 29 (18%), by 1.12 eV at most, and only a higher one for 25. It found one for 1 of the 2 that had none.", "In 14 random cases with no spin in the narrower cells, VASP's r²SCAN+rVV10 gave the saddles' heights over their two ends within 0.008 eV of this program's on average (1.0% of their mean size), and 0.04 eV at worst."], "outcome": "The top is a saddle that was converged on DFT's forces, with a negative curvature along its mode. DFT relaxations from its two sides gave the structures before and after it. Those could stop at 0.05 eV/Å, so either may be a shelf and no true minimum.", "top_above_the_reactants_eV": {"covered": {"rev-vdW-DF2": 2.13, "r²SCAN+rVV10": 2.15, "optB88-vdW": 2.14, "RPBE": 2.27, "range": "0.14 eV, 6% of their mean size (0.02 eV without RPBE)"}}, "top_above_the_free_molecule_eV": {"covered": {"rev-vdW-DF2": 1.24, "r²SCAN+rVV10": 0.82, "optB88-vdW": 1.35, "RPBE": 3.63, "range": "2.81 eV, 160% of their mean size (0.53 eV without RPBE)", "signs": "agree"}}, "rates": {"about": "By transition-state theory, at kT/h over the highest in free energy of the top and the two sides, with no tunnelling, diffusion or count of equivalent paths. Where two fragments meet, a constant is per site, and is to be multiplied by both coverages. The adsorbate's atoms vibrate harmonically on a rigid slab, with imaginary modes and those under 50 cm⁻¹ raised to that, which understates the entropy of what is loosely bound. They leave out the layer's own vibrations and the entropy of its arrangements. The products apart have no energy here, so no rise to them is counted.", "°C": [200, 300, 400], "forward": {"rev-vdW-DF2_zero_point_change_to_the_top_eV": -0.1, "rev-vdW-DF2_prefactor_over_the_top_at_300_°C_per_s": "8.9e+11", "log10_rate_constant_per_s": {"rev-vdW-DF2": [-9.6, -5.9, -3.2], "r²SCAN+rVV10": [-9.8, -6.0, -3.4], "optB88-vdW": [-9.8, -6.0, -3.4], "RPBE": [-11.2, -7.1, -4.3], "range": [1.6, 1.2, 1.1], "range_without_RPBE": [0.2, 0.1, 0.2]}}, "from_the_gas": {"about": "Of an ideal gas that is trapped at every collision, and then either leaves or takes this step, on 15 sites a nm². It assumes a free way to where the path begins, which may be a ready hole in the layer, so the real chance may be orders of magnitude lower.", "collisions_per_site_and_s_at_10_Pa": [5300.0, 4800.0, 4400.0], "log10_chance_per_collision_if_the_way_in_is_free": {"rev-vdW-DF2": [-17.1, -15.0, -13.4], "r²SCAN+rVV10": [-12.7, -11.3, -10.3], "optB88-vdW": [-18.2, -15.9, -14.2], "RPBE": [-42.6, -36.0, -31.3], "range": [29.9, 24.7, 21.0], "range_without_RPBE": [5.5, 4.6, 3.9]}}}, "in_rev-vdW-DF2": {"apart": {"Ru(C6H6)(tmm)*": "C to 1 Ru (×6)"}, "along_the_path": {"before": {"eV_against_the_top_on_the_structures_mesh": -0.98, "parting_Ru1–C5_Å": 2.11, "bonded": "C to 1 Ru (×3)"}, "top": {"eV_against_the_top_on_the_structures_mesh": 0.0, "parting_Ru1–C5_Å": 2.26, "bonded": "C to 1 Ru (×3); C to 2 Ru"}, "after": {"eV_against_the_top_on_the_structures_mesh": -2.86, "parting_Ru1–C5_Å": 5.01, "bonded": "Ru to 3 Ru; C to 1 Ru (×4)"}}, "at_the_top": {"bonds_to_the_slab_Å": {"C2–Ru(s)": [2.29], "C5–Ru(s)": [2.29], "C6–Ru(s)": [2.23, 2.53], "C9–Ru(s)": [2.19]}, "own_bonds_Å": {"Ru1–C5": 2.26, "C2–C5": 1.48, "Ru1–C6": 2.26, "C5–C6": 1.5, "Ru1–H8": 2.0, "C6–H8": 1.16, "Ru1–C9": 2.27, "C5–C9": 1.47, "Ru1–H10": 1.95, "C9–H10": 1.17, "Ru1–C12": 2.2, "Ru1–C14": 2.26, "C12–C14": 1.42, "Ru1–C16": 2.2, "C14–C16": 1.42, "Ru1–C18": 2.19, "C16–C18": 1.43, "Ru1–C20": 2.26, "C18–C20": 1.43, "Ru1–C22": 2.22, "C12–C22": 1.43, "C20–C22": 1.42}, "bader_charge_e": -0.43, "bader_charges_e": {"Ru1": 0.57, "C2": -0.13, "C5": -0.14, "C6": -0.3, "C9": -0.23, "C12": -0.09, "C14": -0.06, "C16": -0.09, "C18": -0.09, "C20": -0.06, "C22": -0.09}, "work_function_eV": {"the_layer_alone": 3.21, "with_it": 2.85}, "wavenumbers_cm-1": "44i 43 44 71 82 101 143 151 255 268 312 318 334 372 387 395 413 419 471 489 578 584 585 675 716 760 768 790 816 853 873 880 892 915 941 957 963 973 977 987 991 1003 1054 1117 1121 1128 1173 1224 1234 1305 1309 1363 1388 1410 1423 1462 1480 2253 2275 2900 2930 3007 3035 3060 3072 3073 3079 3083 3093", "to_the_nearest_spectators_Å": ["H17–H(l) 2.70", "C9–N(l) 2.73", "H4–N(l) 2.73"]}}, "notes": ["The clean face's top is no saddle.", "The two faces' tops are bound in unlike ways, so their difference includes a change of path.", "In RPBE the reactant lies above the free molecule at this structure, so barriers and rates from that state mean little there."], "run_times": ["a search for a fragment's layers with the learned potential PET-MAD (162 atoms): 2,599 s on 16 vCPUs (AMD EPYC).", "anneals by molecular dynamics, and relaxations with a learned potential, and not DFT (124 atoms): 93 s on one shared H100.", "relaxations with a learned potential, and not DFT (124 atoms): 1 s on one shared H100.", "rev-vdW-DF2 relaxation of a slab in our DFT code, 4 runs (124 atoms): 105 to 121 s each on 16 vCPUs (AMD EPYC).", "rev-vdW-DF2 single point on a slab in our DFT code, with a search for lower electronic states, 3 runs (124 atoms): 83 to 1,520 s each on 16 vCPUs (AMD EPYC).", "a search for a fragment's poses with the learned potential PET-MAD (123 atoms): 1,322 s on 16 vCPUs (AMD EPYC).", "a search for a step's saddles with the learned potential PET-MAD, 2 runs (123 to 147 atoms): 5,585 to 7,081 s each on 16 vCPUs (AMD EPYC).", "a search for a fragment's poses among spectators with the learned potential PET-MAD (147 atoms): 355 s on 16 vCPUs (AMD EPYC).", "rev-vdW-DF2 search for a saddle and its ends in our DFT code, with the learned potential PET-MAD choosing the steps (147 atoms): 26,958 s on 16 vCPUs (Intel Xeon).", "r²SCAN+rVV10 single point on a slab in our DFT code, with a search for lower electronic states, 2 runs (124 to 147 atoms): 439 to 2,820 s each on 16 vCPUs (AMD EPYC, Intel Xeon).", "optB88-vdW single point on a slab in our DFT code, with a search for lower electronic states, 2 runs (124 to 147 atoms): 150 to 204 s each on 16 vCPUs (AMD EPYC, Intel Xeon).", "RPBE single point on a slab in our DFT code, with a search for lower electronic states, 2 runs (124 to 147 atoms): 127 to 165 s each on 16 vCPUs (AMD EPYC, Intel Xeon).", "rev-vdW-DF2 single point on a slab in our DFT code, with a search for lower electronic states (147 atoms): 468 s on 32 vCPUs (AMD EPYC).", "a run of our DFT code that needed more memory, 4 runs (147 atoms): 695 to 4,744 s each on 16 vCPUs (Intel Xeon).", "rev-vdW-DF2 force constants of an adsorbate by finite differences in our DFT code, 4 runs (147 atoms): 1,560 to 2,214 s each on 32 vCPUs (AMD EPYC, Intel Xeon)."]}